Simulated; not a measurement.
{"film": "amorphous In–Ga–Zn oxide (In:Ga:Zn = 2:1:1)", "defect": "a proton", "series": "Protons in whole cells of amorphous In–Ga–Zn oxides, from film to film", "method": "Plane-wave PAW DFT in our DFT code, at the one k-point (¼, ¼, ¼) and at the film's own fixed lattice. r²SCAN found the structures, with the middle of a smooth cutoff at 330 eV in the searches and then at 540 eV. HSE06, DD-PBE0 and HISS are single points at those structures, at 510 eV. DD-PBE0 has 1/ε∞ = 0.267 of exact exchange, by the film's calculated ε∞, and HISS is a double range-separated hybrid. An even number of electrons was relaxed without spin, and then tested for a lower magnetic state in r²SCAN, but not in the hybrids. \"HSE06, relaxed\" has each structure converged again in HSE06. The search alone was at the k-point (½, ½, ½). A site is named by the metals about its O in the perfect film. The proton was relaxed from three starts on every O, and from more on the lower ones, with no anneal of the film. The hydride was relaxed in holes throughout the cell, and again about the lowest. A minimum or a hop wasn't kept if its atoms that move over 0.5 Å are 20 or more, and form a chain across the cell, and so join their own images. A glass can relax for good when it's disturbed. So at low or limiting minima the defect was undone and the film relaxed, and any gain of over 0.05 eV was added back there, and at each minimum that is nearer to that film than to the first. That test can miss a gain, so a low site may still owe some of its depth to one. It can also find a gain that a form hadn't taken, which puts that form too high. At −1, H was also searched throughout the cell as a hydroxyl beside two electrons that metals trap, mostly by drawing two metals together as the O between them made way. That search was at (¼, ¼, ¼), and passed over any form whose undoing left the glass itself lower. Each such form has its own correction for images. It had no hops, so how fast it arises is unknown. The table's energies are r²SCAN single points at 540 eV on the search's structures. An O's lowest minimum may also be one that the search for hops came upon, and the low sites were searched hardest. The cell's lowest were relaxed again at 540 eV. A linear fit of ours, of the hybrids' energies to interatomic distances, then picked any further minima of charge +1 that a hybrid might put under the lowest, and up to three of those were converged too. One was passed over if it lay in another relaxed film, or if its own or a neighbour's undoing showed a gain in r²SCAN, or by that fit one of over half its depth in a hybrid. No value is the fit's. A formation energy has the Fermi level at the same method's conduction edge, with the atoms at rest, counts O from ½O₂ and H from ½H₂, and has Kumagai and Oba's correction for a charge's images, as the mean over the cell's converged structures at that charge. The level is the Fermi level at which the lowest forms that were found at the two charges tie, wherever they lie in the cell. It's counted from that edge, so one in the gap is negative. Lengths, charges and harmonic wavenumbers are r²SCAN's. In, Ga and Zn count as bonded to O within 2.65, 2.35 and 2.5 Å, and to H within 2.45, 2.2 and 2.25. A bond to O is broken or made if it passes that by 0.15 Å on both sides.", "film's_making": "The film is modelled by 8 cubic, periodic and stoichiometric cells of 171 atoms, with no surface and no hydrogen of their own. A learned potential cooled each from a melt, at 10 K/ps from 1,900 to 700 K, at no pressure. r²SCAN relaxed the cells to zero pressure, though a cube keeps a shear stress of about 1 GPa, and aged them: it put a vacancy (neutral, and +2) or a proton at each O, or a hydride beside each metal atom, relaxed, undid that and relaxed again, and kept any form that was over 0.04 eV lower with no O–O or metal–metal bond. A wider search can still find lower ones. A sputtered or ALD film isn't made so, and its structure may differ.", "known_errors": "In six cells of different compositions, r²SCAN's search for the proton went on with more starts at every O and about 70% more hops, which lowered the lowest site in one, by 0.06 eV. An anneal by a learned potential, of 32 ps at up to 900 K, then led to a deeper site in two, by 0.12 and 0.18 eV (9 and 15% of the long-range barrier), or in all six, by up to 0.5, if changes that span the cell count. None of those cells was of lowered density. Some of a site's depth in a hybrid may be a gain of the film's that r²SCAN lacks. The remaining tests were of defects at single sites in such films. Forms in five compositions were relaxed again in cells eight times as large, in r²SCAN at the lower cutoff and with no new search. Some bare vacancies then gave their electrons to the band, and fell by 0.4 to 1.5 eV (30% of r²SCAN's gap or more), so the small cell can hold forms that a film wouldn't. They were all three neutral ones whose filled level lay within 0.3 eV of the conduction edge, three of 13 from there to 0.7, and seven of nine at +1 within 0.6, but none of 13 deeper forms. With electrons kept at the defect, 39 levels moved by 0.05 eV (root mean square; 4% of that gap), and 81 formation energies by 0.06, but 20 others, in which more than five atoms move over 0.5 Å, by 0.18 (15%). At the same structures, 16 r²SCAN levels differed in VASP by 0.04 eV, and 40 formation energies by 0.07 (root mean squares; 3 and 5% of the gap). From each method's conduction edge, 29 levels lay on average 0.57 eV higher in r²SCAN than in the RPA with G₀W₀'s edge, and 0.40 higher in HSE06 (19 and 14% of G₀W₀'s gap). DD-PBE0's and HISS's differed from the RPA's by 2 and 5% of it (root mean squares), though their gaps are 17% wider. Those tests were made before the hydroxyl was searched at −1. With about twice the starts its energy stayed within 0.05 eV at 17 of 24 sites, fell at six, by up to 0.3 eV (about 25% of r²SCAN's gap), and rose at one, by 0.4. A site then also starts from the whole cell's other minima, which lowered about one in eight, by a median of 0.3 eV and up to 1.2. Others may be missed by as much. In cells eight times as large, 20 forms with two electrons trapped beside one H were relaxed again too. Five of the nine whose filled level lay over r²SCAN's conduction edge or within 0.3 eV of it gave them to the band, but none of 11 deeper ones. With their electrons kept, their levels moved by 0.05 eV (root mean square; 3% of r²SCAN's gap). With the hydroxyl, 13 r²SCAN levels differed in VASP by 0.02 eV (2% of the gap), and 11 lay on average 0.57 eV over the RPA's, HSE06's 0.36 over, DD-PBE0's 0.04 under and HISS's 0.06 over (19, 12, 1 and 2% of G₀W₀'s gap). The correction for images puts its whole charge at the H, which by a model of two point charges lowers its level by about 0.02 eV.", "lab_check": "We found no measured thermodynamic level or formation energy of this defect in an amorphous film, so those and their trends with composition are unchecked. r²SCAN and HSE06 make H a shallow donor in crystalline ZnO, In₂O₃ and β-Ga₂O₃, as H or muonium is observed to be, while DD-PBE0 and HISS put its (+1/−1) level 0.3 eV under β-Ga₂O₃'s conduction edge. In dense amorphous InGaZnO₄ each method makes the lowest H⁺ stabler than the lowest H⁻ up to the conduction edge, in all eight cells, and in HSE06 no neutral atom was stable at any of 58 sites, as measured carriers and muons imply. A hydroxyl beside two trapped electrons, which was searched after that check, is stabler than the cell's lowest H⁺ at the edge in one of them in DD-PBE0 and HISS, and in none in r²SCAN or HSE06. With no bar set, H⁻'s filled level there (at the 50 or so sites where it stood out from the valence band) was on average 27% shallower in HSE06 than a measured state that grows with H but may be OH's, and 3 to 6% deeper in HISS and DD-PBE0. Five of hydrogen's harmonic wavenumbers in crystalline ZnO and In₂O₃ were 5.3% from measured ones in r²SCAN (root mean square, with the stretches' anharmonicity taken out), which just misses our bar of 5%. HSE06's gap of amorphous InGaZnO₄ is 21% under measured ones, and DD-PBE0's and HISS's are 8 to 9% over.", "cell": {"name": "cell 5", "atoms": "In36 Ga18 Zn18 O99", "side_Å": 13.19, "film's_density_g/cm³": 6.1, "defects_per_cm³": "4e+20"}, "table_in_r²SCAN": {"columns": "the O and its metals; and at its lowest minimum, H's distances to that O and to the next in Å, the furthest move of an atom of the film in Å, and the energy. Energies are in eV, over the table's lowest.", "rows": ["72 In2Ga 0.970 2.63 0.2 1.18", "73 InGaZn 0.981 1.91 0.6 1.23", "74 In3Ga 1.018 1.62 0.5 1.47", "75 In2Ga 0.966 2.40 0.5 0.63", "76 In2Zn 1.022 1.61 0.5 0.27", "77 In2Zn2 0.988 1.83 1.0 1.37", "78 In3Ga 0.976 2.10 1.3 1.12", "79 In2Ga 1.063 1.44 0.4 1.02", "80 InGaZn 0.970 2.05 0.9 1.12", "81 In4 1.019 1.64 0.4 1.80", "82 InGa2 0.970 2.59 0.6 1.37", "83 InZn2 0.972 2.32 0.4 1.11", "84 In3 0.975 2.06 1.0 1.01", "85 In2Zn2 0.977 2.15 0.6 0.63", "86 In2Ga 1.030 1.60 0.8 1.47", "87 InGa2 0.979 2.18 0.2 1.58", "88 InGa2 0.987 1.83 1.0 1.18", "89 In3 0.999 1.76 0.6 0.95", "90 InGa2 1.010 1.55 0.6 1.15", "91 InGaZn2 0.992 1.91 0.8 0.53", "92 In3Ga 1.005 1.67 0.6 1.37", "93 InGaZn 1.010 1.62 0.5 0.80", "94 In2Zn2 1.004 1.68 0.6 1.92", "95 GaZn2 0.981 1.93 0.5 0.66", "96 In3 1.019 1.59 1.0 0.65", "97 InGaZn2 0.971 2.43 0.5 1.00", "98 In2GaZn 1.009 1.53 0.6 1.10", "99 InGaZn 1.009 1.64 0.6 0.64", "100 In4 0.995 1.62 1.0 1.63", "101 In3 0.987 1.81 0.4 0.64", "102 InGaZn 0.979 1.83 1.5 0.33", "103 In3Ga 0.992 1.69 1.3 0.84", "104 In3 0.968 2.38 1.3 0.32", "105 InGaZn2 1.000 1.66 0.4 1.17", "106 In2Zn 0.994 1.76 1.2 0.35", "107 InGa2 1.042 1.51 0.5 1.78", "108 In2Zn2 0.980 2.03 0.8 1.29", "110 In2Ga 1.010 1.68 0.6 1.07", "111 In4 1.007 1.67 1.1 0.69", "112 In2GaZn 0.998 1.63 0.3 1.71", "113 In2GaZn 0.973 2.05 0.6 0.72", "114 In2Zn2 1.005 1.66 1.2 0.92", "115 In2Ga 0.987 1.91 0.6 0.80", "117 InGa2 0.981 2.17 0.3 1.24", "118 In2Zn 0.975 2.14 1.0 0.78", "119 InGaZn 0.974 2.42 0.6 0.93", "120 In3Zn 0.968 2.32 0.6 1.80", "121 In4 1.000 1.79 1.2 1.00", "122 InGaZn 0.981 2.17 1.1 1.10", "123 InGa2 0.981 2.32 0.3 1.42", "124 In2Ga 0.980 2.28 0.5 1.13", "125 InGaZn 0.972 2.38 0.2 1.09", "126 InGaZn2 0.967 2.40 1.1 0.39", "127 In2Zn2 0.973 2.35 2.1 0.49", "128 In2Ga 0.975 2.50 0.2 0.90", "129 In4 0.981 2.00 0.9 1.41", "130 In3Zn 0.973 1.89 0.6 1.00", "131 In2Zn2 0.986 1.82 1.5 0.71", "132 InGaZn 1.003 1.82 0.3 0.88", "133 In2Zn2 0.994 1.82 0.8 1.65", "134 In2Ga 0.972 2.54 0.3 1.14", "135 In2GaZn 0.998 1.76 0.5 1.30", "136 In3Ga 1.012 1.56 1.2 1.24", "137 InGaZn 0.973 2.45 0.2 0.89", "138 InGaZn 0.971 2.99 0.4 1.42", "139 InGa2 1.060 1.46 1.3 0.68", "140 In2Ga 0.996 1.80 0.2 0.95", "141 In2Ga 0.971 2.42 0.2 0.77", "142 InZn3 0.972 2.39 0.6 0.63", "143 In2Ga 0.987 1.88 0.4 0.38", "144 In4 1.021 1.54 0.5 1.88", "145 In2Zn2 0.978 2.07 1.2 1.03", "146 InGaZn 0.973 2.51 0.4 0.93", "147 In2Ga 0.973 2.51 0.6 0.98", "148 InGa2 0.979 2.37 0.5 1.60", "149 In2Ga 1.038 1.49 1.0 0.64", "150 InZn2 0.992 1.83 1.0 0.40", "151 In2Ga 1.008 1.66 1.1 1.21", "152 InGaZn2 0.994 1.94 1.4 1.42", "153 In3Zn 0.975 2.33 1.0 1.44", "154 InGaZn 1.031 1.56 0.6 0.79", "155 In3 0.969 2.72 0.2 0.95", "156 In2 0.997 1.72 0.3 0.00", "157 In2Zn2 0.982 2.06 0.9 1.44", "158 In3Zn 0.997 1.81 0.7 1.08", "159 In2Zn2 0.972 2.15 1.0 1.28", "160 InGaZn2 0.987 1.78 1.6 0.65", "161 InGaZn 1.011 1.74 0.5 1.03", "162 In2GaZn 0.974 2.10 1.1 1.05", "163 In3Zn 0.991 1.94 0.8 1.17", "164 In3 0.976 1.66 1.5 0.83", "165 In2Zn 0.971 2.02 0.6 1.04", "166 In2GaZn 0.971 2.35 0.8 2.06", "168 In3Ga 1.023 1.55 0.5 1.47", "169 In2Ga 0.972 2.41 0.7 1.26", "170 InGaZn 1.003 1.80 0.4 0.70"], "mean_eV": 1.04, "standard_deviation_eV": 0.41, "mean_by_metals_eV": {"In2Zn": "0.61 at 4 sites", "In3": "0.76 at 7 sites", "InGaZn2": "0.86 at 6 sites", "InGaZn": "0.92 at 15 sites", "In2Ga": "0.97 at 16 sites", "In2Zn2": "1.16 at 11 sites", "In3Ga": "1.25 at 6 sites", "In3Zn": "1.30 at 5 sites", "In2GaZn": "1.32 at 6 sites", "InGa2": "1.33 at 9 sites", "In4": "1.40 at 6 sites"}}, "O_on_which_no_minimum_was_kept": {"InGa2": 2, "In2GaZn": 1}, "cell's_gap_eV": {"r²SCAN": 1.26, "HSE06": 2.34, "DD-PBE0": 3.2, "HISS": 3.25, "HSE06, relaxed": 2.39}, "lowest_at_charge_+1": [{"site": "O 156 (In2)", "its_metals_in_the_perfect_film_(and_how_many_O_each_has)": "In at 1.99 Å (4 O), In at 1.99 Å (4 O)", "hydrogen_is": "a hydroxyl", "hydrogen": [{"nearest_O_Å": 0.997, "next_O_Å": 1.72, "between_those_O_Å": 2.72, "nearest_O's_metals": "In at 2.08 Å (4 O), In at 2.09 Å (4 O)", "Bader_charge_e": 0.64}], "H's_wavenumbers_cm⁻¹": [3074, 1149, 830], "film's_change": {"furthest_move": "O by 0.27 Å"}, "atoms_within_3.5_Å_xyz": "H 0.00 0.00 0.00; O 0.09 -0.62 -0.77; O -0.30 1.04 1.34; In 1.56 -0.17 -2.20; In -0.22 -2.67 -0.52; Ga -2.11 0.74 1.64; O 2.17 -1.13 1.65; Zn -0.26 2.94 0.74; In 1.37 0.55 2.74; O 0.92 2.85 -0.87; O -2.91 -0.73 0.89; O 2.96 0.90 -1.15", "formation_energy_eV": {"r²SCAN": -1.58, "HSE06": -1.43, "DD-PBE0": -1.08, "HISS": -1.15, "HSE06, relaxed": -1.41}}, {"site": "O 156 (In2)", "its_metals_in_the_perfect_film_(and_how_many_O_each_has)": "In at 1.99 Å (4 O), In at 1.99 Å (4 O)", "hydrogen_is": "a hydroxyl", "hydrogen": [{"nearest_O_Å": 0.999, "next_O_Å": 1.72, "between_those_O_Å": 2.71, "nearest_O's_metals": "In at 2.08 Å (4 O), In at 2.09 Å (4 O)", "Bader_charge_e": 0.64}], "H's_wavenumbers_cm⁻¹": [3033, 1152, 849], "film's_change": {"furthest_move": "O by 0.56 Å", "move_over_0.5_Å": "1 O", "bonds_broken": "1 In–O", "bonds_made": "1 In–O"}, "atoms_within_3.5_Å_xyz": "H 0.00 0.00 0.00; O 0.09 -0.62 -0.78; O -0.30 1.00 1.36; In 1.55 -0.17 -2.21; In -0.24 -2.66 -0.53; Ga -2.11 0.67 1.64; O 2.16 -1.16 1.64; O 0.80 2.79 -0.83; Zn -0.35 2.94 0.81; In 1.36 0.51 2.74; O -2.93 -0.80 0.90; O 2.94 0.90 -1.15", "formation_energy_eV": {"r²SCAN": -1.55, "HSE06": -1.4, "DD-PBE0": -1.04, "HISS": -1.1, "HSE06, relaxed": -1.38}}, {"site": "O 156 (In2)", "its_metals_in_the_perfect_film_(and_how_many_O_each_has)": "In at 1.99 Å (4 O), In at 1.99 Å (4 O)", "hydrogen_is": "a hydroxyl", "hydrogen": [{"nearest_O_Å": 0.984, "next_O_Å": 1.86, "between_those_O_Å": 2.84, "nearest_O's_metals": "In at 2.08 Å (4 O), In at 2.12 Å (4 O)", "Bader_charge_e": 0.63}], "H's_wavenumbers_cm⁻¹": [3342, 1042, 720], "film's_change": {"furthest_move": "Ga by 1.04 Å", "move_over_0.5_Å": "1 Ga", "bonds_broken": "1 Ga–O", "bonds_made": "1 Ga–O"}, "atoms_within_3.5_Å_xyz": "H 0.00 0.00 0.00; O 0.15 -0.60 -0.77; O -0.37 1.18 1.39; In -0.02 -2.67 -0.64; In 1.60 -0.17 -2.26; O 2.05 -1.03 1.71; Ga -2.17 0.90 1.69; In 1.27 0.67 2.79; O -2.96 -0.58 0.94; Zn -0.31 3.07 0.77; O 0.88 3.02 -0.84; O 2.90 0.98 -1.14", "formation_energy_eV": {"r²SCAN": -1.47, "HSE06": -1.25, "DD-PBE0": -0.89, "HISS": -0.9, "HSE06, relaxed": -1.22}}], "lowest_H⁻_at_charge_−1,_from_159_starts": [{"hydrogen_is": "H on metal", "hydrogen": [{"nearest_O_Å": 2.734, "its_metals": "In at 1.84 Å (5 O), In at 2.42 Å (4 O)", "Bader_charge_e": -0.43}], "H's_wavenumbers_cm⁻¹": [1298, 667, 562], "film's_change": {"furthest_move": "O by 0.61 Å", "move_over_0.5_Å": "1 O", "bonds_made": "1 Ga–O"}, "atoms_within_3.5_Å_xyz": "H 0.00 0.00 0.00; In -1.32 -0.56 1.16; In 0.04 0.73 -2.30; O -2.32 1.31 0.61; O 0.34 -1.31 -2.51; O -1.13 -2.63 0.24; O -2.05 0.43 -2.23; Zn -1.01 -2.39 -1.70; O -0.27 -1.07 3.05; O -0.03 2.75 -1.76", "formation_energy_eV": {"r²SCAN": 0.95, "HSE06": 0.9, "DD-PBE0": 0.54, "HISS": 0.69, "HSE06, relaxed": 0.86}}, {"hydrogen_is": "H on metal", "hydrogen": [{"nearest_O_Å": 2.468, "its_metals": "In at 1.78 Å (4 O), In at 2.28 Å (5 O)", "Bader_charge_e": -0.42}], "H's_wavenumbers_cm⁻¹": [1555, 725, 552], "film's_change": {"furthest_move": "O by 1.23 Å", "move_over_0.5_Å": "2 O", "bonds_broken": "2 In–O", "bonds_made": "2 In–O and 1 Zn–O"}, "atoms_within_3.5_Å_xyz": "H 0.00 0.00 0.00; In 0.91 -0.40 -1.48; In -1.39 1.02 1.48; Zn 1.04 2.17 0.23; O -1.49 -1.96 -0.16; O -0.92 2.34 -0.11; O 0.60 1.58 2.12; O 2.33 1.19 -0.89; Zn -1.00 -2.35 1.66; Zn -1.35 1.97 -1.97; O 2.29 -1.04 1.83; O 0.23 1.06 -2.93; O 2.55 -1.59 -1.09; O -1.75 -0.70 2.61; O -0.10 -1.63 -2.94; O -2.45 0.36 -2.34; In -3.21 -1.01 -0.89", "formation_energy_eV": {"r²SCAN": 1.0, "HSE06": 0.75, "DD-PBE0": 0.35, "HISS": 0.26, "HSE06, relaxed": 0.71}}], "level_(+1/−1)_with_H⁻_alone_at_−1,_from_the_conduction_edge_eV": {"r²SCAN": 1.27, "HSE06": 1.09, "DD-PBE0": 0.72, "HISS": 0.71, "HSE06, relaxed": 1.06}, "methods_agree_on_its_sign": true, "lowest_hydroxyls_beside_two_trapped_electrons_at_charge_−1,_from_396_starts": [{"hydrogen_is": "a hydroxyl", "hydrogen": [{"nearest_O_Å": 1.017, "next_O_Å": 1.58, "between_those_O_Å": 2.59, "nearest_O's_metals": "Zn at 2.13 Å (4 O), In at 2.26 Å (6 O), In at 2.31 Å (6 O)", "Bader_charge_e": 0.61}], "trapped_electrons": {"of_the_highest_filled_level": "In with 4 O has 18% (and gains 0.52 e), In with 5 O has 16% (and gains 0.53 e)", "closest_of_those_metals": "In–In at 2.91 Å, against 3.82 in the perfect film"}, "H's_wavenumbers_cm⁻¹": [2723, 1239, 1064], "film's_change": {"furthest_move": "O by 1.29 Å", "move_over_0.5_Å": "5 O, 2 In and 1 Zn", "bonds_broken": "2 In–O and 1 Zn–O", "bonds_made": "4 In–O and 1 Zn–O"}, "atoms_within_3.5_Å_xyz": "H 0.00 0.00 0.00; O -0.14 -0.54 -0.85; O 0.33 0.57 1.44; Zn 1.94 -0.92 -0.67; Zn -1.37 1.55 1.22; In -1.82 -1.85 0.04; O -2.27 -0.20 1.49; In -1.33 0.70 -2.33; O -1.82 2.00 -0.67; Ga 2.07 1.19 1.65; O -0.52 -2.43 1.61; In -0.42 -0.81 2.96; O 3.06 0.16 0.50", "formation_energy_eV": {"r²SCAN": 0.26, "HSE06": 0.05, "DD-PBE0": -0.31, "HISS": -0.17, "HSE06, relaxed": 0.02}, "notes": ["Here, in r²SCAN, the highest filled level lies over the conduction edge or within 0.3 eV of it, so in a larger cell the band may take its electrons.", "The film doesn't go back once this form is undone, but in r²SCAN stays 0.15 eV over where it began, which could hide a gain of its own."]}, {"hydrogen_is": "a hydroxyl", "hydrogen": [{"nearest_O_Å": 0.969, "next_O_Å": 1.96, "between_those_O_Å": 2.85, "nearest_O's_metals": "Ga at 2.10 Å (5 O), In at 2.26 Å (4 O), Zn at 2.27 Å (5 O)", "Bader_charge_e": 0.56}], "trapped_electrons": {"of_the_highest_filled_level": "In with 3 O has 26% (and gains 0.72 e), In with 4 O has 11% (and gains 0.28 e)", "closest_of_those_metals": "In–In at 2.83 Å, against 3.27 in the perfect film"}, "H's_wavenumbers_cm⁻¹": [3634, 1067, 659], "film's_change": {"furthest_move": "O by 2.41 Å", "move_over_0.5_Å": "1 O", "bonds_broken": "1 In–O", "bonds_made": "1 Ga–O and 1 Zn–O"}, "atoms_within_3.5_Å_xyz": "H 0.00 0.00 0.00; O -0.91 -0.35 -0.01; O 1.94 -0.22 0.24; O -0.40 2.16 0.06; In 1.23 1.55 1.35; In -0.54 -1.46 -1.94; Ga -2.11 1.37 0.12; Zn -0.96 -1.27 2.06; O 0.12 0.17 2.65; Ga 1.77 -2.07 0.26; O 0.26 -2.62 1.33; O 1.49 -2.31 -1.57; O -1.82 -2.73 -0.82; O -3.40 0.15 -0.51", "formation_energy_eV": {"r²SCAN": 0.43, "HSE06": 0.32, "DD-PBE0": -0.04, "HISS": 0.12, "HSE06, relaxed": 0.29}, "notes": ["The film doesn't go back once this form is undone, but in r²SCAN stays 1.52 eV over where it began, which could hide a gain of its own."]}, {"hydrogen_is": "a hydroxyl", "hydrogen": [{"nearest_O_Å": 0.982, "next_O_Å": 1.86, "between_those_O_Å": 2.84, "nearest_O's_metals": "In at 2.05 Å (4 O), In at 2.16 Å (4 O)", "Bader_charge_e": 0.63}], "trapped_electrons": {"of_the_highest_filled_level": "In with 4 O has 20% (and gains 0.54 e), Ga with 4 O has 16% (and gains 0.45 e)", "closest_of_those_metals": "In–Ga at 2.67 Å, against 3.45 in the perfect film"}, "H's_wavenumbers_cm⁻¹": [3371, 1066, 672], "film's_change": {"furthest_move": "O by 1.64 Å", "move_over_0.5_Å": "3 O, 1 Ga and 1 In", "bonds_broken": "2 In–O", "bonds_made": "4 In–O"}, "atoms_within_3.5_Å_xyz": "H 0.00 0.00 0.00; O 0.27 -0.67 -0.67; O -0.39 1.08 1.47; In -0.24 -2.64 -0.44; In 1.28 -0.03 -2.47; Ga -2.18 0.72 1.77; O 2.09 -1.16 1.79; O -0.67 1.36 -2.65; O 2.69 0.92 -1.12; In 1.27 0.54 2.85; Zn -0.46 3.04 1.00; O 0.64 3.12 -0.72; O -3.02 -0.74 1.03; Zn 2.10 2.65 0.46", "formation_energy_eV": {"r²SCAN": 0.57, "HSE06": 0.53, "DD-PBE0": 0.19, "HISS": 0.48, "HSE06, relaxed": 0.5}}], "that_level_with_the_lower_of_H⁻_and_a_hydroxyl_beside_two_trapped_electrons_eV": {"r²SCAN": 0.92, "HSE06": 0.74, "DD-PBE0": 0.39, "HISS": 0.49, "HSE06, relaxed": 0.71}, "methods_agree_on_that_one's_sign": true, "note_on_it": "In r²SCAN it rests on a shallow trap, whose electrons the band may take in a larger cell.", "notes": ["The defect was undone at 77 minima of charge +1, and the film gained under 0.05 eV at each."], "run_times": ["rough r²SCAN relaxations of a search, in our DFT code, 183 runs (171 to 172 atoms): 68 to 3,135 s each on 4 vCPUs (AMD EPYC, Intel Xeon).", "r²SCAN single points at the search's sites, with the search for lower states, in our DFT code, 4 runs (172 atoms): 87 to 115 s each on one H200.", "r²SCAN single points at the search's sites, with the search for lower states, in our DFT code (172 atoms): 12 s on one H100.", "r²SCAN relaxation and single point, in our DFT code, 6 runs (172 atoms): 12 to 23 s each on one H200.", "single points in HSE06, DD-PBE0, HISS, with the search for lower states, in our DFT code, 18 runs (172 atoms): 40 to 61 s each on one H200.", "HSE06 relaxation and single point, in our DFT code, 7 runs (171 to 172 atoms): 22 to 40 s each on one H200.", "r²SCAN relaxation and single point, in our DFT code, 7 runs (171 to 172 atoms): 169 to 371 s each on 8 vCPUs (AMD EPYC, Intel Xeon).", "single points in HSE06, DD-PBE0, HISS, with the search for lower states, in our DFT code, 11 runs (171 to 172 atoms): 41 to 67 s each on one H100.", "rough r²SCAN relaxations of a search, in our DFT code (171 atoms): 49 s on 8 vCPUs (AMD EPYC).", "single points in r²SCAN, HSE06, DD-PBE0, HISS, with the search for lower states, in our DFT code (171 atoms): 144 s on one H200.", "single points in HSE06, with the search for lower states, in our DFT code (171 atoms): 37 s on one H200.", "the whole cell's rough r²SCAN force constants, by finite differences, in our DFT code, 16 runs (172 atoms): 120 to 177 s each on one H200.", "r²SCAN saddle search and single point, in our DFT code, 12 runs (172 atoms): 13 to 25 s each on one H200.", "HSE06 saddle search and single point, in our DFT code, 12 runs (172 atoms): 29 to 43 s each on one H200.", "the molecule H₂ in each method, in our DFT code (2 atoms): 179 s on 8 vCPUs (AMD EPYC).", "r²SCAN saddle search and single point, in our DFT code, 7 runs (172 atoms): 270 to 872 s each on 8 vCPUs (AMD EPYC, Intel Xeon).", "HSE06 saddle search and single point, in our DFT code, 7 runs (172 atoms): 29 to 41 s each on one H100.", "the whole cell's rough r²SCAN force constants, by finite differences, in our DFT code, 7 runs (172 atoms): 137 to 170 s each on one H100.", "r²SCAN force constants by finite differences, in our DFT code, 6 runs (172 atoms): 13 to 20 s each on one H200.", "HSE06 relaxation and single point, in our DFT code, 3 runs (172 atoms): 25 to 36 s each on one H100.", "r²SCAN force constants by finite differences, in our DFT code, 3 runs (172 atoms): 347 to 1,255 s each on 8 vCPUs (AMD EPYC, Intel Xeon)."]}